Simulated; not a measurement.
{"formula": "Pd4Pt3", "space_group": "C2/m", "property": "band gap", "method": {"name": "HSE06, without phonons or spin–orbit coupling", "program": "dft", "known_error": "In our tests HSE06 closed several narrow gaps, of up to 0.3 eV, and an optical one of 0.75 eV. A zero can also be false where the real crystal has a lower symmetry."}, "values": {"band_gap_eV": 0.0, "band_gap_with_spin_orbit_eV": null}, "structure": {"cell": {"a": 13.246, "b": 2.702, "c": 6.748, "beta": 116.73}, "sites": [["Pd", "4i", 0.0763, 0, 0.7042], ["Pd", "4i", 0.3621, 0, 0.595], ["Pt", "2a", 0, 0, 0], ["Pt", "4i", 0.221, 0, 0.1478]], "relaxed_in": "r²SCAN", "starting_structure": "a calculated one from the Alexandria database"}, "ground_state": {"method": "r²SCAN", "program": "dft", "energy_above_hull_meV_per_atom": 78, "band_gap_eV": 0.0, "band_gap_with_spin_orbit_eV": 0.0, "magnetic_order": "none"}, "notes_on_the_results": {"notes": ["HSE06 with spin–orbit coupling wasn't run, since so plain a metal would have no gap with it either."]}, "run_times": {"this_property": ["HSE06 single point with band energies (7 atoms, 160 k-points, bands at 8 k-points): 28 s on 16 vCPUs (AMD EPYC)."]}}